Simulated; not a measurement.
{"formula": "SrAl12O19", "space_group": "P6_3/mmc", "property": "surface energy and band edges", "of": {"face": "(1 0 -1 3)", "terminations": ["half a plane of O, with SrAl at 0.11 Å, O at 0.23 Å, Al at 0.43 Å, 2 O at 0.54 Å, 2 Al (out of 3 Al) at 0.76 Å and Al2O2 at 1.14 Å beneath it as cut", "Al (out of 3 Al), with half a plane of O at 0.77 Å and Al3O4 at 1.00 Å beneath it as cut"]}, "method": {"name": "r²SCAN on a slab, with HSE06 for the band edges that are marked so", "program": "dft", "known_error": "In our tests on ten faces, ionisation energies were on average 0.4 eV off in HSE06 and 0.8 in r²SCAN, and up to 1.1 and 1.7 too low (MgO), and seven faces' affinities 0.3 and 0.4 eV off on average, and up to 0.9 and 1.2; the surface energy is untested."}, "notes": ["The band edges given are the crystal's own.", "The surface stress is rough: in our test on one face of a metal, it went from 0.8 to 1.9 N/m with the mesh and the thickness.", "The cut isn't flat, but goes round some atoms.", "The cut breaks 17.1 Al–O (1.75 to 2.20 Å) and 5.5 Sr–O (2.74 to 2.79 Å) bonds per nm², for the two new faces together.", "The slab's two sides differ, so its energy and stress are their means, and any pair of numbers is in the order of the terminations.", "The slab is bare and stoichiometric. A learned potential (PET-OMat) chose its cut and starting positions, from which r²SCAN relaxed it, with its middle held. A reconstruction may have been missed.", "The remaining notes are on the crystal's structure and ground state.", "The gap in r²SCAN is typically 20 to 30% too narrow, by our tests."], "caution": "Some of these results are doubtful; see the notes after them.", "structure": {"cell": {"a": 5.572, "c": 21.923}, "sites": [["Sr", "2c", "1/3", "2/3", 0.25], ["Al", "2a", 0, 0, 0], ["Al", "2b", 0, 0, 0.25], ["Al", "4f", "1/3", "2/3", 0.5284], ["Al", "4f", "1/3", "2/3", 0.6906], ["Al", "12k", 0.1682, 0.3364, 0.1088], ["O", "4e", 0, 0, 0.1495], ["O", "4f", "1/3", "2/3", 0.0543], ["O", "6h", 0.8184, 0.6368, 0.25], ["O", "12k", 0.1548, 0.3096, 0.552], ["O", "12k", 0.4976, 0.9952, 0.1482]], "relaxed_in": "r²SCAN", "starting_structure": "a calculated one from the Materials Project", "slab": {"atoms": 320, "thickness_A": 20.1, "surface_cell": {"a": 5.57, "b": 26.42, "gamma": 83.9}}}, "values": {"mean_surface_energy_J_per_m2": 2.29, "ionisation_energy_eV": [6.09, 6.5], "electron_affinity_eV": [0.53, 0.94], "ionisation_energy_hse06_eV": [6.75, 7.24], "electron_affinity_hse06_eV": [0.2, 0.69], "work_function_eV": [4.68, 5.08], "mean_tensile_surface_stress_averaged_over_directions_N_per_m": -0.2, "outer_atoms_move_out_from_slab_middle_A": [{"O": 0.04}, {"Al": -0.74}]}, "ground_state": {"method": "r²SCAN", "program": "dft", "energy_above_hull_meV_per_atom": 0, "magnetic_order": "none"}, "notes_on_the_results": {"notes": ["Relaxing forms new Al–O bonds of 1.86 Å in place of severed ones.", "It moves Al atoms by up to 1.2 Å, so the values are of a face that has rearranged, and may no longer end as it was cut.", "The slab has next to no gap, because its faces have states of their own or charge passes between them. Moments or a larger reconstruction could open a gap and lower the energy.", "HSE06 was run on a mesh that is coarse for a slab with no gap, so its band edges are less sure.", "The surface stress isn't converged with thickness: a thinner slab gives 0.1 N/m."]}, "run_times": {"this_property": ["The learned potential PET-OMat, first guess at the structure, which DFT may not use (64 atoms): 13 s on 4 vCPUs (AMD EPYC).", "The learned potential PET-OMat, screening and relaxations of candidate slabs, 10 runs: from 8 s (at most 128 atoms) to 16 min (at most 200 atoms, 4 faces) on 16 vCPUs, summing to 58 min.", "r²SCAN single point, 19 runs: from 20 s (64 atoms, 300 k-points) to 12 min (192 atoms, 30 k-points, cell with vacuum) on 16 vCPUs (AMD EPYC), summing to 57 min.", "r²SCAN single point, 5 runs (64 atoms): from 22 s (32 k-points) to 57 s (24 k-points) on 4 vCPUs (AMD EPYC), summing to 3.1 min.", "r²SCAN single point, 3 runs (320 atoms, 30 k-points, cell with vacuum): 15 to 53 min each on 32 vCPUs, summing to 1.7 h.", "r²SCAN relaxation in a fixed cell, 10 runs (cell with vacuum): from 56 s (192 atoms, 3 k-points, 7 steps) to 27 min (320 atoms, 14 k-points, 7 steps) on 16 vCPUs (AMD EPYC), summing to 62 min.", "r²SCAN single point with band energies, 3 runs (320 atoms, bands at 13 k-points, cell with vacuum): from 4.4 min (4 k-points) to 14 min (30 k-points) on 16 vCPUs (AMD EPYC), summing to 24 min.", "r²SCAN single point with band energies (64 atoms, 16 k-points, bands at 1 k-point): 12 s on 4 vCPUs (AMD EPYC).", "r²SCAN single point with band energies (320 atoms, 30 k-points, bands at 12 k-points, cell with vacuum): 29 min on 32 vCPUs (Intel Xeon).", "HSE06 single point (64 atoms, 16 k-points): 36 s on 16 vCPUs (AMD EPYC).", "HSE06 single point, 4 runs (192 atoms, cell with vacuum): from 2.2 h to 6.4 h (both of those: 3 k-points) on 32 vCPUs (Intel Xeon), summing to 17 h.", "Together these used 658 vCPU-hours.", "These runs were for 6 cuts of its faces together."]}}